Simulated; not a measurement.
{"series": "Grain boundaries in Mo (bcc): symmetric tilt about [001]", "what_changes": "the tilt angle, which is 0° on (100)", "about": "These values are gathered from the members' own records, and the series may have further members that aren't given here. A pair of members is compared in the methods that have both. The methods disagree on it if two put it in opposite orders, each by more than any stated margin, and it's otherwise too close to tell if one is within that margin. Signs are counted likewise. A percentage is null where the mean size is within the margin. Agreement between methods doesn't show that they're right.", "quantities": [{"quantity": "the boundary's energy, in J/m²", "methods_and_checks": ["DFT at 0 K in the DFT code, on the lowest form that a search with potentials found, but for any that was set aside. r²SCAN relaxed it, and PBEsol and RPBE are single points, scaled to their own bulk volumes. The parted faces keep the boundary's repeat, with no larger reconstruction, and may keep part of the boundary. This sort missed its lab check, of clean boundaries in metals. The median of three of our higher-energy boundaries stood for a polycrystal. The energies were measured hot, and ours are at 0 K. Works of separation are unchecked."], "members": [{"member": "8.8°, Σ85 (13 1 0)[001] symmetric tilt boundary", "note": "The grains are distorted even in their middles (an atom's neighbours lie up to 0.14 Å from their places), so the two boundaries interact. ", "r²SCAN": 1.292, "PBEsol": 1.275, "RPBE": 1.171}, {"member": "10.4°, Σ61 (11 1 0)[001] symmetric tilt boundary", "note": "The grains are distorted even in their middles (an atom's neighbours lie up to 0.14 Å from their places), so the two boundaries interact. ", "r²SCAN": 1.396, "PBEsol": 1.374, "RPBE": 1.264}, {"member": "12.7°, Σ41 (910)[001] symmetric tilt boundary", "note": "The grains are distorted even in their middles (an atom's neighbours lie up to 0.17 Å from their places), so the two boundaries interact. ", "r²SCAN": 1.555, "PBEsol": 1.53, "RPBE": 1.406}, {"member": "16.3°, Σ25 (710)[001] symmetric tilt boundary", "r²SCAN": 1.77, "PBEsol": 1.738, "RPBE": 1.595}, {"member": "18.9°, Σ37 (610)[001] symmetric tilt boundary", "r²SCAN": 1.894, "PBEsol": 1.849, "RPBE": 1.699}, {"member": "22.6°, Σ13 (510)[001] symmetric tilt boundary", "r²SCAN": 1.951, "PBEsol": 1.903, "RPBE": 1.745}, {"member": "26.0°, Σ89 (13 3 0)[001] symmetric tilt boundary", "r²SCAN": 2.108, "PBEsol": 2.057, "RPBE": 1.887}, {"member": "28.1°, Σ17 (410)[001] symmetric tilt boundary", "r²SCAN": 2.127, "PBEsol": 2.077, "RPBE": 1.904}, {"member": "30.5°, Σ65 (11 3 0)[001] symmetric tilt boundary", "r²SCAN": 2.139, "PBEsol": 2.099, "RPBE": 1.92}, {"member": "36.9°, Σ5 (310)[001] symmetric tilt boundary", "r²SCAN": 1.835, "PBEsol": 1.798, "RPBE": 1.643}, {"member": "43.6°, Σ29 (520)[001] symmetric tilt boundary", "r²SCAN": 2.178, "PBEsol": 2.133, "RPBE": 1.948}, {"member": "46.4°, Σ29 (730)[001] symmetric tilt boundary", "r²SCAN": 2.242, "PBEsol": 2.203, "RPBE": 2.007}, {"member": "48.9°, Σ73 (11 5 0)[001] symmetric tilt boundary", "r²SCAN": 2.308, "PBEsol": 2.246, "RPBE": 2.061}, {"member": "53.1°, Σ5 (210)[001] symmetric tilt boundary", "r²SCAN": 2.16, "PBEsol": 2.093, "RPBE": 1.931}, {"member": "58.1°, Σ53 (950)[001] symmetric tilt boundary", "r²SCAN": 2.23, "PBEsol": 2.163, "RPBE": 1.992}, {"member": "61.9°, Σ17 (530)[001] symmetric tilt boundary", "r²SCAN": 2.053, "PBEsol": 1.99, "RPBE": 1.84}, {"member": "64.9°, Σ85 (11 7 0)[001] symmetric tilt boundary", "r²SCAN": 2.021, "PBEsol": 1.965, "RPBE": 1.813}, {"member": "67.4°, Σ13 (320)[001] symmetric tilt boundary", "r²SCAN": 1.925, "PBEsol": 1.874, "RPBE": 1.726}, {"member": "71.1°, Σ37 (750)[001] symmetric tilt boundary", "r²SCAN": 1.729, "PBEsol": 1.691, "RPBE": 1.557}, {"member": "73.7°, Σ25 (430)[001] symmetric tilt boundary", "r²SCAN": 1.665, "PBEsol": 1.629, "RPBE": 1.5}, {"member": "75.8°, Σ65 (970)[001] symmetric tilt boundary", "r²SCAN": 1.53, "PBEsol": 1.49, "RPBE": 1.378}, {"member": "77.3°, Σ41 (540)[001] symmetric tilt boundary", "r²SCAN": 1.458, "PBEsol": 1.42, "RPBE": 1.313}], "agreement": {"margin": 0.02, "all methods": {"on_each_member's_sign": {"agree": 22, "disagree": 0}, "on_each_pair's_order": {"agree": 224, "disagree": 0, "too_close_to_tell": 7}}, "PBEsol against r²SCAN": {"on_each_member's_sign": {"agree": 22, "disagree": 0}, "on_each_pair's_order": {"agree": 225, "disagree": 0, "too_close_to_tell": 6}, "mean_difference": -0.044, "mean_absolute_difference_as_percent_of_the_mean_size": 2.3, "mean_absolute_difference_in_changes_between_members_as_percent_of_their_mean_size": 4.6}, "RPBE against r²SCAN": {"on_each_member's_sign": {"agree": 22, "disagree": 0}, "on_each_pair's_order": {"agree": 225, "disagree": 0, "too_close_to_tell": 6}, "mean_difference": -0.194, "mean_absolute_difference_as_percent_of_the_mean_size": 10.3, "mean_absolute_difference_in_changes_between_members_as_percent_of_their_mean_size": 12.3}}}, {"quantity": "the work of separation, in J/m²", "methods_and_checks": ["DFT at 0 K in the DFT code, on the lowest form that a search with potentials found, but for any that was set aside. r²SCAN relaxed it, and PBEsol and RPBE are single points, scaled to their own bulk volumes. The parted faces keep the boundary's repeat, with no larger reconstruction, and may keep part of the boundary. This sort missed its lab check, of clean boundaries in metals. The median of three of our higher-energy boundaries stood for a polycrystal. The energies were measured hot, and ours are at 0 K. Works of separation are unchecked."], "members": [{"member": "8.8°, Σ85 (13 1 0)[001] symmetric tilt boundary", "note": "The grains are distorted even in their middles (an atom's neighbours lie up to 0.14 Å from their places), so the two boundaries interact. ", "r²SCAN": 5.76, "PBEsol": 6.0, "RPBE": 4.96}, {"member": "10.4°, Σ61 (11 1 0)[001] symmetric tilt boundary", "note": "The grains are distorted even in their middles (an atom's neighbours lie up to 0.14 Å from their places), so the two boundaries interact. ", "r²SCAN": 5.63, "PBEsol": 5.84, "RPBE": 4.84}, {"member": "12.7°, Σ41 (910)[001] symmetric tilt boundary", "note": "The grains are distorted even in their middles (an atom's neighbours lie up to 0.17 Å from their places), so the two boundaries interact. ", "r²SCAN": 5.44, "PBEsol": 5.66, "RPBE": 4.66}, {"member": "16.3°, Σ25 (710)[001] symmetric tilt boundary", "r²SCAN": 5.18, "PBEsol": 5.41, "RPBE": 4.44}, {"member": "18.9°, Σ37 (610)[001] symmetric tilt boundary", "r²SCAN": 4.99, "PBEsol": 5.24, "RPBE": 4.28}, {"member": "22.6°, Σ13 (510)[001] symmetric tilt boundary", "r²SCAN": 4.9, "PBEsol": 5.17, "RPBE": 4.21}, {"member": "26.0°, Σ89 (13 3 0)[001] symmetric tilt boundary", "r²SCAN": 4.71, "PBEsol": 4.98, "RPBE": 4.04}, {"member": "28.1°, Σ17 (410)[001] symmetric tilt boundary", "r²SCAN": 4.69, "PBEsol": 4.95, "RPBE": 4.02}, {"member": "30.5°, Σ65 (11 3 0)[001] symmetric tilt boundary", "r²SCAN": 4.64, "PBEsol": 4.9, "RPBE": 3.98}, {"member": "36.9°, Σ5 (310)[001] symmetric tilt boundary", "r²SCAN": 4.9, "PBEsol": 5.16, "RPBE": 4.23}, {"member": "43.6°, Σ29 (520)[001] symmetric tilt boundary", "r²SCAN": 4.58, "PBEsol": 4.84, "RPBE": 3.94}, {"member": "46.4°, Σ29 (730)[001] symmetric tilt boundary", "r²SCAN": 4.5, "PBEsol": 4.77, "RPBE": 3.87}, {"member": "48.9°, Σ73 (11 5 0)[001] symmetric tilt boundary", "r²SCAN": 4.41, "PBEsol": 4.71, "RPBE": 3.8}, {"member": "53.1°, Σ5 (210)[001] symmetric tilt boundary", "r²SCAN": 4.6, "PBEsol": 4.9, "RPBE": 3.96}, {"member": "58.1°, Σ53 (950)[001] symmetric tilt boundary", "r²SCAN": 4.43, "PBEsol": 4.72, "RPBE": 3.81}, {"member": "61.9°, Σ17 (530)[001] symmetric tilt boundary", "r²SCAN": 4.55, "PBEsol": 4.83, "RPBE": 3.92}, {"member": "64.9°, Σ85 (11 7 0)[001] symmetric tilt boundary", "r²SCAN": 4.54, "PBEsol": 4.82, "RPBE": 3.91}, {"member": "67.4°, Σ13 (320)[001] symmetric tilt boundary", "r²SCAN": 4.63, "PBEsol": 4.91, "RPBE": 3.99}, {"member": "71.1°, Σ37 (750)[001] symmetric tilt boundary", "r²SCAN": 4.76, "PBEsol": 5.02, "RPBE": 4.1}, {"member": "73.7°, Σ25 (430)[001] symmetric tilt boundary", "r²SCAN": 4.78, "PBEsol": 5.04, "RPBE": 4.12}, {"member": "75.8°, Σ65 (970)[001] symmetric tilt boundary", "r²SCAN": 4.84, "PBEsol": 5.09, "RPBE": 4.18}, {"member": "77.3°, Σ41 (540)[001] symmetric tilt boundary", "r²SCAN": 4.93, "PBEsol": 5.17, "RPBE": 4.26}], "agreement": {"margin": 0.04, "all methods": {"on_each_member's_sign": {"agree": 22, "disagree": 0}, "on_each_pair's_order": {"agree": 210, "disagree": 0, "too_close_to_tell": 21}}, "PBEsol against r²SCAN": {"on_each_member's_sign": {"agree": 22, "disagree": 0}, "on_each_pair's_order": {"agree": 215, "disagree": 0, "too_close_to_tell": 16}, "mean_difference": 0.261, "mean_absolute_difference_as_percent_of_the_mean_size": 5.4, "mean_absolute_difference_in_changes_between_members_as_percent_of_their_mean_size": 6.7}, "RPBE against r²SCAN": {"on_each_member's_sign": {"agree": 22, "disagree": 0}, "on_each_pair's_order": {"agree": 211, "disagree": 0, "too_close_to_tell": 20}, "mean_difference": -0.676, "mean_absolute_difference_as_percent_of_the_mean_size": 14.0, "mean_absolute_difference_in_changes_between_members_as_percent_of_their_mean_size": 14.7}}}, {"quantity": "the excess volume, in Å³/Å²", "methods_and_checks": ["DFT at 0 K in the DFT code, on the lowest form that a search with potentials found, but for any that was set aside. r²SCAN relaxed it, and PBEsol and RPBE are single points, scaled to their own bulk volumes. The parted faces keep the boundary's repeat, with no larger reconstruction, and may keep part of the boundary. This sort missed its lab check, of clean boundaries in metals. The median of three of our higher-energy boundaries stood for a polycrystal. The energies were measured hot, and ours are at 0 K. Works of separation are unchecked."], "members": [{"member": "8.8°, Σ85 (13 1 0)[001] symmetric tilt boundary", "note": "The grains are distorted even in their middles (an atom's neighbours lie up to 0.14 Å from their places), so the two boundaries interact. ", "r²SCAN": 0.12}, {"member": "10.4°, Σ61 (11 1 0)[001] symmetric tilt boundary", "note": "The grains are distorted even in their middles (an atom's neighbours lie up to 0.14 Å from their places), so the two boundaries interact. ", "r²SCAN": 0.13}, {"member": "12.7°, Σ41 (910)[001] symmetric tilt boundary", "note": "The grains are distorted even in their middles (an atom's neighbours lie up to 0.17 Å from their places), so the two boundaries interact. ", "r²SCAN": 0.13}, {"member": "16.3°, Σ25 (710)[001] symmetric tilt boundary", "r²SCAN": 0.18}, {"member": "18.9°, Σ37 (610)[001] symmetric tilt boundary", "r²SCAN": 0.2}, {"member": "22.6°, Σ13 (510)[001] symmetric tilt boundary", "r²SCAN": 0.22}, {"member": "26.0°, Σ89 (13 3 0)[001] symmetric tilt boundary", "r²SCAN": 0.24}, {"member": "28.1°, Σ17 (410)[001] symmetric tilt boundary", "r²SCAN": 0.24}, {"member": "30.5°, Σ65 (11 3 0)[001] symmetric tilt boundary", "r²SCAN": 0.25}, {"member": "36.9°, Σ5 (310)[001] symmetric tilt boundary", "r²SCAN": 0.24}, {"member": "43.6°, Σ29 (520)[001] symmetric tilt boundary", "r²SCAN": 0.25}, {"member": "46.4°, Σ29 (730)[001] symmetric tilt boundary", "r²SCAN": 0.25}, {"member": "48.9°, Σ73 (11 5 0)[001] symmetric tilt boundary", "r²SCAN": 0.28}, {"member": "53.1°, Σ5 (210)[001] symmetric tilt boundary", "r²SCAN": 0.24}, {"member": "58.1°, Σ53 (950)[001] symmetric tilt boundary", "r²SCAN": 0.25}, {"member": "61.9°, Σ17 (530)[001] symmetric tilt boundary", "r²SCAN": 0.22}, {"member": "64.9°, Σ85 (11 7 0)[001] symmetric tilt boundary", "r²SCAN": 0.21}, {"member": "67.4°, Σ13 (320)[001] symmetric tilt boundary", "r²SCAN": 0.2}, {"member": "71.1°, Σ37 (750)[001] symmetric tilt boundary", "r²SCAN": 0.17}, {"member": "73.7°, Σ25 (430)[001] symmetric tilt boundary", "r²SCAN": 0.16}, {"member": "75.8°, Σ65 (970)[001] symmetric tilt boundary", "r²SCAN": 0.15}, {"member": "77.3°, Σ41 (540)[001] symmetric tilt boundary", "r²SCAN": 0.13}]}]}